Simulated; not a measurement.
{"formula": "VS2", "space_group": "R-3m", "property": "relaxed structure and formation energy", "method": {"name": "r²SCAN+rVV10", "program": "dft", "known_error": "On layered crystals in our tests, it missed measured formation enthalpies by 0.08 eV per atom and volumes by 1.9% on average. Its competing phases and elements may have used any of our builds. Put on one zero, their energies agreed within 0.13 meV per atom in nine of ten, but about one magnetic run in fifty ended in another state."}, "notes": ["A learned potential took the relaxation's first steps, and DFT finished it. No distortion of lower symmetry was looked for, except any that an order of spins or orbitals brings, so the crystal may be unstable against one.", "The hull is built from a list of measured and predicted phases of these elements, in the same method. Most of those were relaxed by a learned potential and then loosely by DFT, which in a few left the potential's cell as it was.", "In our tests the cohesive energies of 22 transition metals missed by 0.4 eV per atom on average, and a compound carries its elements' errors in proportion.", "A label such as S1 counts that element's sites, in the structure's order.", "The formation energy is relative to bcc V and orthorhombic S₈.", "r²SCAN+rVV10 can give a metal moments that are too large, or that the real one lacks, and can choose the wrong order."], "caution": "Some of these results are doubtful; see the notes after them.", "values": {"formation_energy_eV_per_atom": -1.033, "energy_above_hull_meV_per_atom": 31, "cohesive_energy_eV_per_atom": 4.73, "band_gap_eV": 0.0, "states_at_fermi_level_per_eV_per_atom": 0.16, "unenhanced_sommerfeld_coefficient_mJ_per_K2_per_mol_of_atoms": 0.37, "density_g_per_cm3": 3.57, "volume_Å3_per_atom": 17.84, "magnetic_order": "ferromagnetic", "kind_of_order_is_decided_in_this_method": false, "net_moment_μB_per_formula_unit": 0.99, "dimensions_of_bonding": 2, "is_polar": false, "nearest_neighbours_Å": {"V–S": 2.35}, "neighbours": {"V": "6 S (3 at 2.35 and 3 at 2.36 Å) [VS₆ octahedron]", "S1": "3 V at 2.36 Å", "S2": "3 V at 2.35 Å"}, "shortest_distances_of_other_pairs_Å": {"V–V": 3.25}, "lowest_mixture_of_other_formulas": [{"formula": "V5S8", "space_group": "C2/m", "share_of_atoms": 0.722, "formation_energy_eV_per_atom": -1.218, "structure_is_from": "the Materials Project"}, {"formula": "VS4", "space_group": "C2/c", "share_of_atoms": 0.278, "formation_energy_eV_per_atom": -0.661, "structure_is_from": "the Materials Project"}], "energy_above_that_mixture_meV_per_atom": 31}, "structure": {"cell": {"a": 3.252, "c": 35.063}, "sites": [["V", "6c", 0, 0, 0.082], ["S", "6c", 0, 0, 0.2107], ["S", "6c", 0, 0, 0.3748]], "relaxed_in": "r²SCAN+rVV10", "before_relaxation": {"source": "a calculated one from the Open Quantum Materials Database", "space_group": "R-3m", "cell": {"a": 3.173, "c": 37.287}, "sites": [["V", "6c", 0, 0, 0.0829], ["S", "6c", 0, 0, 0.211], ["S", "6c", 0, 0, 0.3769]]}}, "notes_on_the_results": {"notes": ["The states at the Fermi level are averaged over about 0.1 eV. Its bands overlap so little that this average may be what gives it most of them, so they and the Sommerfeld coefficient are only rough.", "Through its 6 S, V shares edges with 6 V.", "The strongest bonds, judged by their lengths, form layers, and the shortest contact between those is S–S at 3.46 Å.", "Another structure of this formula, one from the Materials Project in space group P6_3/mmc, lies 17 meV per atom below the crystal. That structure has a formation energy of −1.050 eV per atom and 17.7 Å³ per atom, and is listed with 6 atoms in its primitive cell. On its own mesh of k-points, that structure's gap is 0.1 eV in r²SCAN+rVV10 (a full calculation may find another magnetic order, and a gap that differs by about 1 eV).", "The magnetic order is undecided, since the lowest states are too close to rank with confidence.", "The V ions lie on a symmetry axis and, by a rough count from the net moment, may have their d level partly filled, and no run started from a Jahn–Teller distortion that alternates from ion to ion. So r²SCAN+rVV10 could have missed a gap that needs such a distortion, or an order of the orbitals or charges.", "It has no gap, as the valence and conduction bands overlap, by at least 0.20 eV.", "Its bands, in r²SCAN+rVV10, touch or overlap only slightly, and that functional can close a real gap."]}, "run_times": {"relaxation_and_ground_state": ["The learned potential PET-OMat, first guess at the structure, which DFT may not use (6 atoms): 9 s on 4 vCPUs (Intel Xeon).", "r²SCAN+rVV10 single point, 6 runs (6 atoms): from 6 s (100 k-points, spin-polarised) to 21 s (392 k-points, spin-polarised, light settings) on 4 vCPUs, summing to 57 s.", "r²SCAN+rVV10 single point, 9 runs (spin-polarised, light settings): from 4 s (12 atoms, 196 k-points) to 33 s (24 atoms, 400 k-points) on 16 vCPUs (AMD EPYC), summing to 96 s.", "r²SCAN+rVV10 relaxation, 7 runs (spin-polarised): from 10 s (6 atoms, 432 k-points, 4 steps) to 67 s (24 atoms, 400 k-points, 5 steps) on 16 vCPUs (AMD EPYC), summing to 3.2 min.", "r²SCAN+rVV10 single point with band energies, 4 runs (6 atoms, 1,600 k-points, spin-polarised): from 8 s (bands at 12 k-points) to 18 s (bands at 721 k-points) on 16 vCPUs (AMD EPYC), summing to 47 s.", "Together these used 94 vCPU-minutes."]}}